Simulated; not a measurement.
{"formula": "Ba3Sr9Al4O16F4", "space_group": "P422", "property": "band gap", "method": {"name": "HSE06, without phonons or spin–orbit coupling, but for the values that name the coupling", "program": "dft"}, "structure": {"cell": {"a": 6.868, "c": 11.187}, "sites": [["Ba", "1a", 0, 0, 0], ["Ba", "1b", 0, 0, 0.5], ["Ba", "1c", 0.5, 0.5, 0], ["Sr", "1d", 0.5, 0.5, 0.5], ["Sr", "8p", 0.1694, 0.3322, 0.2512], ["Al", "2e", 0.5, 0, 0], ["Al", "2f", 0.5, 0, 0.5], ["O", "8p", 0.1396, 0.3616, 0.8963], ["O", "8p", 0.1429, 0.3633, 0.6024], ["F", "2g", 0, 0, 0.2515], ["F", "2h", 0.5, 0.5, 0.2567]], "relaxed_in": "r²SCAN", "starting_structure": "a calculated one from the Materials Project"}, "values": {"band_gap_eV": 6.06, "gap_type": "indirect", "valence_top_at": "M", "conduction_bottom_at": "Γ", "least_direct_gap_eV": 6.19, "least_direct_gap_at": "Γ", "band_gap_with_spin_orbit_eV": 6.06}, "ground_state": {"method": "r²SCAN", "program": "dft", "energy_above_hull_meV_per_atom": 0, "band_gap_eV": 5.2, "magnetic_order": "none"}, "notes_on_the_results": {"notes": ["Spin–orbit coupling doesn't change the gap in r²SCAN on this structure, and so is taken not to change HSE06's."], "on_the_method": {"known_error": "In our tests on 19 crystals other than halides to which it gave over 6 eV, HSE06 missed the measured gap, mostly an edge of absorption, by 0.65 eV on average, and was usually too narrow."}}, "run_times": {"this_property": ["HSE06 single point with band energies (36 atoms, 18 k-points, bands at 4 k-points): 61 s on 16 vCPUs (AMD EPYC).", "r²SCAN+SOC single point with band energies (36 atoms, 16 k-points, with a search for the band edges over many further k-points): 2.8 min on 16 vCPUs (AMD EPYC).", "Together these used 61 vCPU-minutes.", "Of these, the runs added for a study of the band edges with spin–orbit coupling (methods run: r²SCAN+SOC) used 44 vCPU-minutes.", "A calculation may also rest on runs that weren't added for it."]}}